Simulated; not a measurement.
{"material": "amorphous SiO₂/largely crystalline HfO₂ with an oxide layer of In, at 3.6×10¹⁴ cations/cm²", "family": "thinner and thicker dipole layers between amorphous silica and largely crystalline hafnia", "design": {"dopant": "In", "codopant": null, "share": 50, "cations": 4}, "added_cations_1e14_per_cm2": {"In": 3.63}, "method": "Learned potentials made this structure. NEP89 quenched the two films, and PET-MAD relaxed them, and then, with every mass set to 25 u, melted the middle of the stack at 5000 K, held it at 3200 K for 4.5 ps, cooled it to 1400 K in 9 ps and then to 100 K, and relaxed it. r²SCAN at 500 eV (PAW, Γ point, dipole correction) then relaxed it for up to 12 steps, towards 0.12 eV/Å. Atoms tagged 0 stayed where the potentials put them, and those tagged 2 moved as one body. The undoped stacks' and crystalline oxides' values were calculated beforehand in the DFT code, with the same PAW files. A threshold shift is the vacuum step of a blank, which is the same stack with a layer of HfO₂, less this stack's. The blank's layer has as many cations as this one. What HSE06 adds to the blank is taken from a blank with eight. No cell was tested for whether bonds still join the silica to the hafnia.", "check_against_measurements": "At this dose the method failed its check. With La, Al and Y, mean shifts from the blank were 0.165 V off, where predicting no shift gives 0.166, though the three came out in the measured order. From the stack with no layer, which wasn't the check's zero, they were 0.05 V off. The measured values were interpolated or scaled from other doses, and the other elements and quantities are unchecked at this one. No measured shift was compared for In.", "limits": "There is no silicon channel, gate metal or fixed charge, and the layer was put at the interface by hand. The potentials have no explicit long-range electrostatics. PET-MAD's energies favour large dipoles more than r²SCAN's do, so it probably exaggerates differences between layers. The slab's free faces can set its gap. The melt's height is fixed by an assumed volume for each oxide, which the added thickness mostly repeats.", "note": "This is one small glass. Its step scatters from glass to glass by 0.6 to 1.2 V, depending on the layer, so only the mean of many is a prediction. A state's shares are as the DFT code divides it among the atoms, and another division would give other shares.", "zero_of_the_shifts": "The blank only adds HfO₂ to HfO₂, which should shift nothing, yet its vacuum step lies 0.21 ± 0.05 V from that of the stack with no layer, for an unknown cause. So the zero of these shifts is unsure by about that much, and those from the blank were mostly more negative than the measured ones. This layer's mean shift is negative from the blank and positive from the stack with no layer, so the calculation doesn't show which way it moves a threshold.", "threshold_shift_of_all_cells_V": {"mean": -0.152, "standard_error": 0.062, "cells": 127, "mean_from_the_stack_with_no_layer": 0.06}, "r2SCAN": {"vacuum_step_hafnia_less_silica_eV": -1.156, "slab_gap_eV": 2.948, "highest_filled_state_shares": {"O": 0.95, "Si": 0.0, "Hf": 0.05, "In": 0.0}, "lowest_empty_state_shares": {"O": 0.54, "Si": 0.02, "Hf": 0.05, "In": 0.4}, "threshold_shift_V": -0.307, "largest_force_left_eV_per_angstrom": 0.116, "dopants": {"In": {"effective_coordination_number": 4.22, "oxygen_bond_angstrom": 2.073, "share_of_its_oxygens_on_Si": 0.44, "share_of_its_oxygens_on_Hf": 0.75}}, "Si_O_Si_bridges": 43, "oxygens_on_one_Si": 10, "O_O_bonds": 0}, "structure_from_the_learned_potentials": {"cell_angstrom": [10.5, 10.5, 28.0], "elements": "O Si O Si O O Si Si O Si O Si O O O O Si O O O O Si Si O O O Si O O O O O Si O O O O Si O O O O Si O O Si Si Si O O O Si O O Si O O O O O O Si Si O O O O O Si Si Si Si O O O O O Hf O Hf O Hf O O O O Hf O O O Hf O O O Hf Hf O O O O O Hf O O O Hf O O O O O Hf Hf Hf Hf Hf Hf O O Hf O O O O Hf Hf O Hf O O Hf O Hf O O O O Hf Hf Hf O O O O O In O O O O In O In In", "tags": "1100011110000011101010000110011010101000100101000000110010011111111111001212111211112212122112111112212212221221121221222122121222221111221212111111111111", "positions_angstrom": [[0.32, 2.68, 13.896], [6.22, 2.773, 11.192], [5.775, 4.204, 5.666], [0.482, 7.724, 6.309], [7.397, 4.171, 7.676], [2.776, 3.478, 9.997], [5.51, 10.36, 11.023], [6.624, 10.185, 13.71], [7.382, 3.331, 12.184], [7.151, 4.893, 6.229], [1.87, 5.605, 8.545], [2.647, 4.184, 8.555], [4.549, 8.046, 6.567], [10.038, 4.964, 7.541], [6.854, 2.625, 9.73], [9.122, 5.264, 12.271], [6.364, 6.646, 9.946], [0.224, 9.252, 5.765], [7.624, 7.651, 9.788], [6.677, 8.81, 7.68], [2.53, 1.229, 13.739], [1.114, 0.074, 6.218], [10.056, 5.0, 5.91], [2.691, 8.866, 8.47], [0.391, 0.531, 7.586], [0.984, 6.226, 12.641], [3.399, 4.068, 11.354], [0.072, 7.45, 7.885], [1.223, 1.496, 5.436], [10.348, 6.018, 10.115], [1.226, 1.964, 11.521], [8.544, 4.627, 5.405], [2.708, 9.352, 10.012], [0.797, 4.043, 5.429], [2.657, 3.661, 12.74], [3.434, 2.932, 5.721], [6.736, 10.094, 10.001], [5.918, 7.465, 7.198], [4.088, 4.281, 7.82], [10.306, 6.548, 5.427], [5.537, 0.076, 14.877], [8.363, 1.619, 7.771], [0.286, 5.98, 8.565], [10.11, 0.255, 12.478], [2.669, 10.062, 6.271], [7.554, 4.956, 12.148], [9.507, 0.617, 8.393], [7.537, 9.067, 9.026], [5.611, 6.534, 8.49], [2.092, 7.518, 6.257], [8.942, 9.605, 8.498], [4.738, 3.371, 6.623], [1.36, 10.123, 10.402], [9.805, 1.122, 9.912], [7.131, 2.637, 8.161], [1.788, 3.089, 7.683], [6.68, 5.598, 13.319], [5.706, 2.26, 7.394], [6.842, 6.506, 6.261], [4.968, 3.764, 11.411], [4.095, 10.154, 10.287], [0.339, 0.69, 11.088], [3.804, 7.052, 11.595], [5.301, 7.304, 11.013], [3.27, 5.642, 11.116], [2.745, 8.12, 11.057], [5.69, 9.576, 12.454], [5.568, 1.365, 11.576], [1.642, 2.386, 13.025], [10.158, 6.381, 11.699], [1.808, 2.898, 6.045], [3.081, 8.616, 6.905], [7.163, 10.386, 17.019], [2.053, 8.969, 22.591], [0.479, 0.698, 16.952], [5.553, 8.967, 22.587], [3.335, 8.365, 17.524], [9.162, 9.534, 17.096], [7.554, 0.938, 13.401], [3.804, 2.569, 22.153], [2.095, 0.165, 18.914], [3.878, 1.524, 18.456], [8.876, 5.302, 18.859], [3.795, 3.008, 16.373], [3.806, 4.039, 20.762], [7.305, 4.037, 20.771], [8.921, 4.037, 17.209], [2.062, 6.526, 22.535], [3.731, 0.291, 16.799], [0.303, 4.042, 20.774], [7.302, 2.565, 22.157], [5.557, 5.376, 18.929], [5.718, 2.513, 18.138], [9.052, 6.525, 22.542], [3.944, 6.725, 18.493], [0.403, 1.849, 18.511], [5.435, 0.128, 18.945], [7.244, 5.2, 16.796], [1.133, 8.43, 14.675], [2.057, 3.717, 22.583], [7.307, 1.312, 20.571], [5.351, 9.288, 16.986], [3.811, 6.567, 20.577], [0.295, 1.316, 20.576], [0.347, 3.6, 17.253], [5.556, 5.156, 21.059], [0.301, 9.287, 20.777], [7.306, 6.565, 20.58], [5.324, 7.925, 15.663], [3.802, 9.287, 20.77], [9.051, 3.716, 22.591], [1.984, 6.754, 14.2], [2.235, 4.41, 17.116], [3.804, 7.818, 22.164], [1.812, 9.623, 17.192], [0.303, 7.82, 22.17], [9.053, 5.157, 21.067], [2.284, 5.483, 18.802], [5.554, 1.273, 22.523], [7.303, 7.817, 22.167], [3.802, 1.312, 20.571], [3.953, 5.609, 16.805], [7.305, 9.284, 20.773], [5.554, 6.523, 22.536], [9.185, 1.603, 14.328], [0.302, 2.569, 22.161], [0.316, 8.531, 17.549], [5.554, 10.401, 21.054], [0.305, 6.568, 20.585], [9.051, 8.968, 22.595], [2.052, 10.404, 21.06], [5.55, 3.715, 22.584], [7.324, 6.564, 18.422], [9.049, 0.059, 18.885], [9.43, 10.297, 15.178], [8.185, 7.863, 17.255], [2.051, 1.277, 22.528], [9.051, 10.404, 21.061], [7.245, 1.197, 18.509], [2.056, 5.158, 21.061], [8.429, 2.752, 15.72], [9.049, 1.274, 22.534], [2.272, 2.727, 18.547], [5.7, 7.904, 18.445], [7.515, 8.836, 14.007], [9.848, 8.987, 13.574], [1.557, 5.473, 15.58], [8.826, 2.548, 18.481], [7.003, 5.355, 10.643], [9.593, 7.86, 11.932], [5.997, 7.358, 13.886], [3.863, 7.084, 13.238], [5.467, 4.237, 17.024], [4.006, 1.42, 15.019]]}, "structure_after_r2SCAN": {"cell_angstrom": [10.5, 10.5, 28.0], "elements": "O Si O Si O O Si Si O Si O Si O O O O Si O O O O Si Si O O O Si O O O O O Si O O O O Si O O O O Si O O Si Si Si O O O Si O O Si O O O O O O Si Si O O O O O Si Si Si Si O O O O O Hf O Hf O Hf O O O O Hf O O O Hf O O O Hf Hf O O O O O Hf O O O Hf O O O O O Hf Hf Hf Hf Hf Hf O O Hf O O O O Hf Hf O Hf O O Hf O Hf O O O O Hf Hf Hf O O O O O In O O O O In O In In", "tags": "1100011110000011101010000110011010101000100101000000110010011111111111001212111211112212122112111112212212221221121221222122121222221111221212111111111111", "positions_angstrom": [[0.426, 2.606, 13.896], [6.225, 2.754, 11.175], [5.775, 4.204, 5.666], [0.482, 7.724, 6.309], [7.397, 4.171, 7.676], [2.793, 3.458, 9.981], [5.52, 10.366, 10.997], [6.735, 10.118, 13.609], [7.392, 3.283, 12.159], [7.151, 4.893, 6.229], [1.87, 5.605, 8.545], [2.647, 4.184, 8.555], [4.549, 8.046, 6.567], [10.038, 4.964, 7.541], [6.867, 2.599, 9.724], [9.168, 5.167, 12.26], [6.4, 6.623, 9.932], [0.224, 9.252, 5.765], [7.637, 7.652, 9.778], [6.677, 8.81, 7.68], [2.656, 1.183, 13.616], [1.114, 0.074, 6.218], [10.056, 5.0, 5.91], [2.691, 8.866, 8.47], [0.391, 0.531, 7.586], [1.027, 6.142, 12.592], [3.429, 4.066, 11.32], [0.072, 7.45, 7.885], [1.223, 1.496, 5.436], [10.338, 5.95, 10.099], [1.251, 1.975, 11.482], [8.544, 4.627, 5.405], [2.737, 9.355, 9.999], [0.797, 4.043, 5.429], [2.713, 3.654, 12.714], [3.434, 2.932, 5.721], [6.752, 10.115, 9.981], [5.918, 7.465, 7.198], [4.088, 4.281, 7.82], [10.306, 6.548, 5.427], [5.711, 0.035, 14.809], [8.363, 1.619, 7.771], [0.286, 5.98, 8.565], [10.198, 0.209, 12.442], [2.669, 10.062, 6.271], [7.599, 4.899, 12.11], [9.507, 0.617, 8.393], [7.537, 9.067, 9.026], [5.611, 6.534, 8.49], [2.092, 7.518, 6.257], [8.942, 9.605, 8.498], [4.738, 3.371, 6.623], [1.395, 10.126, 10.371], [9.82, 1.117, 9.907], [7.131, 2.637, 8.161], [1.788, 3.089, 7.683], [6.728, 5.531, 13.284], [5.706, 2.26, 7.394], [6.842, 6.506, 6.261], [5.003, 3.784, 11.359], [4.12, 10.164, 10.243], [0.384, 0.69, 11.054], [3.834, 7.031, 11.564], [5.347, 7.259, 11.017], [3.292, 5.636, 11.056], [2.799, 8.123, 11.041], [5.721, 9.546, 12.394], [5.545, 1.365, 11.574], [1.724, 2.352, 12.983], [10.185, 6.294, 11.682], [1.808, 2.898, 6.045], [3.081, 8.616, 6.905], [7.33, 10.26, 16.924], [2.229, 8.85, 22.447], [0.642, 0.592, 16.801], [5.729, 8.848, 22.443], [3.495, 8.292, 17.469], [9.322, 9.409, 17.002], [7.677, 0.846, 13.25], [3.98, 2.451, 22.009], [2.254, 0.07, 18.775], [4.029, 1.423, 18.329], [9.047, 5.178, 18.716], [3.932, 2.933, 16.213], [3.982, 3.92, 20.618], [7.481, 3.919, 20.627], [9.102, 3.937, 17.067], [2.238, 6.407, 22.391], [3.875, 0.207, 16.662], [0.479, 3.923, 20.63], [7.478, 2.446, 22.013], [5.726, 5.245, 18.777], [5.866, 2.405, 17.975], [9.228, 6.406, 22.398], [4.114, 6.615, 18.357], [0.56, 1.731, 18.366], [5.595, 0.026, 18.808], [7.416, 5.111, 16.642], [1.208, 8.353, 14.604], [2.233, 3.599, 22.439], [7.483, 1.194, 20.427], [5.498, 9.213, 16.903], [3.987, 6.448, 20.433], [0.471, 1.197, 20.432], [0.513, 3.459, 17.095], [5.732, 5.037, 20.915], [0.477, 9.169, 20.633], [7.482, 6.447, 20.436], [5.409, 7.874, 15.562], [3.978, 9.168, 20.626], [9.227, 3.598, 22.447], [2.034, 6.672, 14.147], [2.393, 4.302, 16.998], [3.98, 7.699, 22.02], [1.972, 9.518, 17.052], [0.479, 7.702, 22.026], [9.229, 5.038, 20.923], [2.458, 5.37, 18.671], [5.73, 1.154, 22.379], [7.479, 7.699, 22.023], [3.978, 1.193, 20.427], [4.107, 5.519, 16.66], [7.481, 9.166, 20.628], [5.73, 6.404, 22.392], [9.281, 1.502, 14.244], [0.478, 2.45, 22.017], [0.49, 8.44, 17.478], [5.73, 10.282, 20.91], [0.481, 6.449, 20.441], [9.227, 8.85, 22.451], [2.228, 10.286, 20.916], [5.726, 3.596, 22.44], [7.489, 6.439, 18.28], [9.223, -0.033, 18.753], [9.498, 10.204, 15.093], [8.377, 7.728, 17.124], [2.227, 1.158, 22.384], [9.227, 10.286, 20.916], [7.407, 1.112, 18.365], [2.232, 5.039, 20.917], [8.49, 2.622, 15.636], [9.225, 1.155, 22.39], [2.432, 2.627, 18.411], [5.879, 7.781, 18.301], [7.594, 8.747, 13.861], [9.913, 8.913, 13.496], [1.618, 5.418, 15.537], [8.99, 2.446, 18.335], [7.075, 5.332, 10.602], [9.614, 7.77, 11.891], [6.048, 7.308, 13.79], [3.897, 7.032, 13.2], [5.636, 4.138, 16.84], [4.157, 1.345, 14.886]]}, "run_times": ["melt and quench of 2 cells with the learned potential PET-MAD, 64 runs (154 atoms): 1,990 to 5,156 s each on 4 vCPUs (AMD EPYC, Intel Xeon).", "r²SCAN relaxation, 127 runs (154 atoms): 94 to 569 s each on 16 vCPUs (AMD EPYC, Intel Xeon).", "HSE06 single point, 4 runs (154 atoms): 332 to 412 s each on 16 vCPUs (AMD EPYC)."]}